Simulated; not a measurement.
{"formula": "RaSrBiI", "space_group": "R3m", "property": "refractive index and optical absorption", "method": {"name": "r²SCAN with spin–orbit coupling, by independent particles, with the shift that would give HSE06's gap without the coupling, and without excitons, local fields or phonons", "program": "dft", "known_error": "In our tests it missed 15 measured gaps of compounds of Tl, Pb or Bi by 0.4 eV on average, mostly too low, and eight refractive indices were 4% too high."}, "notes": ["Each transition is smeared by 0.1 eV, which limits how well an onset is placed.", "The remaining notes are on the crystal's structure and ground state.", "Nearly all the compounds of Ra from which the hull is built are copies of like elements' compounds, so a missing competing phase is likelier than usual.", "Without spin–orbit coupling, the gap in r²SCAN+rVV10 of a compound of Pb, Bi or Po can be far wider than the real one, as it is in PbTe and Bi₂Te₃.", "With spin–orbit coupling a gap in r²SCAN+rVV10 is usually too narrow, so it needn't be nearer the real one than the gap without."], "structure": {"cell": {"a": 5.068, "c": 24.359}, "sites": [["Ra", "3a", 0, 0, 0], ["Sr", "3a", 0, 0, 0.4794], ["Bi", "3a", 0, 0, 0.7473], ["I", "3a", 0, 0, 0.2341]], "relaxed_in": "r²SCAN+rVV10", "starting_structure": "a guess, made by putting other elements into another crystal's structure, with its cell estimated from like compounds, by learned potentials and a fit to DFT's volumes"}, "values": {"refractive_index_at_long_wavelengths": 2.67, "electronic_permittivity": 7.11, "refractive_index_at_589_nm": 2.8, "refractive_index_at_589_nm_by_polarisation": {"across c": 2.68, "along c": 3.04}, "birefringence_at_long_wavelengths": 0.045, "birefringence_at_589_nm": 0.361, "abbe_number": null, "onset_of_direct_absorption_at_1_per_μm_eV": 1.14, "onset_above_band_gap_eV": 0.09, "onset_of_direct_absorption_at_10_per_μm_eV": 1.79, "direct_absorption_at_589_nm_per_μm": 15, "efficiency_of_an_ideal_solar_cell_0.5_μm_thick_by_direct_absorption_percent": 29.8}, "ground_state": {"method": "r²SCAN+rVV10", "program": "dft", "energy_above_hull_meV_per_atom": 27, "magnetic_order": "none"}, "notes_on_the_results": {"notes": ["Every transition is moved up by 0.09 eV, which without the coupling would make the least direct gap 1.50 eV, as in HSE06. The coupling narrows r²SCAN's least direct gap by 0.46 eV, to 0.96 eV, which the shift makes 1.05 eV. It narrows r²SCAN's band gap by 0.46 eV, and the same change turns the 1.50 eV in HSE06 into 1.04 eV.", "The polarisations' onsets lie close together: their spread, from where one reaches 1 per μm to where all do, is 0.07 eV.", "Up to 8 eV, the mean ε₂, smoothed by 0.1 eV, has peaks of 6.5 at 3.5 eV, 6.5 at 4.2 eV and 5.5 at 5.5 eV.", "Light of 589 nm lies above the direct gap, so the index there is the real part of a complex one, which we haven't tested and which can change fast with the wavelength. The mean index doesn't rise from 656 nm to 486, where it is 2.96 and 2.83, so it has no Abbe number.", "Sunlight (AM1.5G) offers 45.9 mA/cm² above the band gap of 1.04 eV, of which a film 500 nm thick on a mirror, with no reflection at its front, absorbs 43.0. With only the radiative loss of a perfect absorber with that gap, a film's efficiency would be 29.8%.", "Without the coupling, by the same functional and shift, absorption would reach 1 per μm at 1.50 eV, which is at its band gap of 1.50 eV; the spread between polarisations would be 0.16 eV; at 589 nm the absorption would be 14 per μm and the index 2.99; a film's efficiency would be 31.4%."]}, "run_times": {"this_property": ["r²SCAN single point, 2 runs (4 atoms): 12 s (49 k-points) and 31 s (242 k-points) on 4 vCPUs (Intel Xeon).", "r²SCAN single point with band energies, 2 runs (4 atoms, 49 k-points): 14 s (bands at 8 k-points) and 20 s (bands at 35 k-points) on 4 vCPUs (Intel Xeon).", "HSE06 single point with band energies (4 atoms, 108 k-points, bands at 2 k-points): 35 s on 16 vCPUs (Intel Xeon).", "r²SCAN+SOC single point with band energies (4 atoms, 49 k-points, with a search for the band edges over many further k-points): 57 s on 16 vCPUs (Intel Xeon).", "r²SCAN+SOC single point with independent-particle optics (4 atoms, 196 k-points, 12,544-point k-mesh for the optics, 82 empty bands): 23 min on 32 vCPUs (Intel Xeon).", "r²SCAN single point with independent-particle optics (4 atoms, 196 k-points, 12,544-point k-mesh for the optics, 41 empty bands): 4.4 min on 16 vCPUs (Intel Xeon).", "r²SCAN single point with independent-particle optics (4 atoms, 108 k-points, 41 empty bands, k·p interpolation between the k-points): 4.5 min on 4 vCPUs (Intel Xeon).", "Together these used 14 vCPU-hours."]}}